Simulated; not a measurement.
{"material": "Fm-3m YSb(100) on Fm-3m Co₂FeAl(100)", "family": "joints between two conductors", "design": {"substrate": "Co2FeAl", "film": "YSb", "fit": 1}, "method": "One abrupt interface between two stoichiometric slabs in vacuum, at 0 K, with the film strained to the substrate. Indices are on the axes of each space group's standard setting. Each crystal was relaxed beforehand in r²SCAN+rVV10 in VASP. The learned potential PET-MAD ranked its faces and endings, and with D3 chose the arrangement, and but for magnetic metals and some other magnets set the film's thinning and inner displacements and each slab's far face, which DFT holds as they are. r²SCAN+rVV10 in our DFT code (PAW, 480 eV, dipole correction) relaxed up to 6 Å on each side of the interface, and the same atoms of each slab alone, for up to three pairs of endings. The values are those of the pair with the highest work of separation less the cost of its two cuts, which is the potential's less what the bare slabs gain in DFT.", "check_against_measurements": {"summary": "The works were compared with published values for 30 pairs. The 6 pairs of solid elements, whose values rest on estimated surface energies, were 0.27 J/m² off (root mean square), but the 24 of a metal on a carbide, nitride or boride, mostly measured as liquid drops and then raised by 28% (the median by which the solid metals' calculated surface energies exceed their liquids' measured surface tensions), were 1.3 J/m² too high on average, and their differences hardly beat predicting none (1.15 against 1.26 J/m²). The work functions of 41 faces, nearly all of elements, were 0.31 eV off, and 0.11 eV too low on average. Works between other compounds, and the distance, are unchecked. About a fifth of the library was added after this comparison: most of its magnets, ordered alloys and semimetals, every crystal of over 24 atoms, and those with Pr, Nd or a noble gas.", "properties": {"work of separation": {"bar": "missed, with an error in a change of 1.18 J/m², against a bar of 0.45 and 1.44 for predicting no change", "least_change_taken_as_resolved": "1.45 J/m²"}, "contact potential": {"bar": "missed, with an error in a change of 0.41 eV, against a bar of 0.30 and 0.82 for predicting no change", "least_change_taken_as_resolved": "0.45 eV"}}}, "warnings": ["Nothing tests how far the two crystals would react in time, or whether this interface could be grown. Other faces, endings or oxygen contents can give very different values."], "caution": "Some of these results are doubtful; see the notes after them.", "substrate": {"formula": "Co2FeAl", "space_group": "Fm-3m", "lattice_lengths_A": [5.644, 5.644, 5.644], "face": "(100)", "cells_in_the_ending": 1, "outer_planes_before_relaxing": "Co₂, FeAl at 1.4 Å, Co₂ at 2.8 Å", "on_the_relaxed_bare_face": "each element's outermost atom lies at a depth of 0.0 Å for Co, 1.5 Å for Al and 1.6 Å for Fe", "bare_work_function_eV": 4.19}, "film": {"formula": "YSb", "space_group": "Fm-3m", "lattice_lengths_A": [6.192, 6.192, 6.192], "face": "(100)", "cells_in_the_ending": 1, "outer_planes_before_relaxing": "YSb, YSb at 3.1 Å", "on_the_relaxed_bare_face": "each element's outermost atom lies at a depth of 0.0 Å for Sb and 0.2 Å for Y", "note": "The lattice lengths are the unstrained crystal's, and the bare levels the strained film's.", "bare_work_function_eV": 4.08}, "fit": "4 cells of YSb(100) on 5 of Co₂FeAl(100), with [01-1] along [01-3], in 79.6 Å² and 132 atoms; the film is strained by +1.9% and +1.9% in the plane and −0.3% along its normal", "values": {"work_of_separation_J_per_m2": 2.29, "shortest_distance_across_A": 2.45, "contact_potential_eV": -0.11}, "standard_errors": {}, "definitions": {"work_of_separation_J_per_m2": "The energy to part the interface into two relaxed slabs, with the film still strained.", "shortest_distance_across_A": "The shortest distance between an atom of the substrate and one of the film.", "contact_potential_eV": "The film's work function less the substrate's, on the bare faces that join."}, "search": ["the learned potential PET-MAD, with D3's dispersion, relaxed 32 placings of 2 pairs of endings, and has a work of separation of 2.39 J/m² for this one", "Co₂FeAl ends, before relaxing and in one cell of its face, in Co₂, FeAl at 1.4 Å, Co₂ at 2.8 Å", "YSb ends, before relaxing and in one cell of its face, in YSb, YSb at 3.1 Å", "the potential has no spin, and was given Ni in place of Co and Cr in place of Fe", "in the search, ferromagnetic Co₂FeAl kept its bulk's structure throughout"], "other_endings": ["in the same DFT with Co₂FeAl ending in FeAl, Co₂ at 1.4 Å, FeAl at 2.8 Å, which ranks 0.97 J/m² behind: contact potential +0.05 eV and work of separation 1.33 J/m², with a bare work function of 4.03 eV for Co₂FeAl and Sb–Al nearest across (its joined cell's furthest atom, of Y, moved 0.20 Å)"], "bonding": "shortest distance across 2.45 Å (Sb–Co, the film's atom first); contacts within 1.17 times their covalent radii and 0.7 Å of both atoms' shortest: Sb–Co 17.6 per nm² at 2.45–3.07 Å, Y–Co 15.1 per nm² at 2.62–3.02 Å", "structure": {"cell_A": [[3.991, 7.981, 0.0], [-7.981, 3.991, 0.0], [0.0, 0.0, 38.4]], "symbols": "Fe Al Co Co Fe Al Co Co Fe Al Co Co Fe Al Co Co Fe Al Co Co Fe Al Co Co Fe Al Co Co Fe Al Co Co Fe Al Co Co Fe Al Co Co Fe Al Co Co Fe Al Co Co Fe Al Co Co Fe Al Co Co Fe Al Co Co Fe Al Co Co Fe Al Co Co Fe Al Co Co Fe Al Co Co Fe Al Co Co Fe Al Co Co Fe Al Co Co Fe Al Co Co Fe Al Co Co Fe Al Co Co Y Sb Y Sb Y Sb Y Sb Y Sb Y Sb Y Sb Y Sb Y Sb Y Sb Y Sb Y Sb Y Sb Y Sb Y Sb Y Sb", "substrate_atoms": 100, "positions_from_the_learned_potential_A": [[-2.0, 5.99, 7.09], [-3.99, 3.99, 7.09], [-3.99, 5.99, 8.5], [-2.0, 3.99, 8.5], [-3.99, 3.99, 9.91], [-2.0, 5.99, 9.91], [-2.0, 3.99, 11.32], [-3.99, 5.99, 11.32], [-2.0, 5.99, 12.73], [-3.99, 3.99, 12.73], [-3.99, 5.99, 14.15], [-2.0, 3.99, 14.15], [-3.99, 3.99, 15.56], [-2.0, 5.99, 15.56], [-2.0, 3.99, 16.97], [-3.99, 5.99, 16.97], [-2.0, 5.99, 18.38], [-3.99, 3.99, 18.38], [-3.99, 5.99, 19.79], [-2.0, 3.99, 19.79], [-2.0, 9.98, 7.09], [-3.99, 7.98, 7.09], [-3.99, 9.98, 8.5], [-2.0, 7.98, 8.5], [-3.99, 7.98, 9.91], [-2.0, 9.98, 9.91], [-2.0, 7.98, 11.32], [-3.99, 9.98, 11.32], [-2.0, 9.98, 12.73], [-3.99, 7.98, 12.73], [-3.99, 9.98, 14.15], [-2.0, 7.98, 14.15], [-3.99, 7.98, 15.56], [-2.0, 9.98, 15.56], [-2.0, 7.98, 16.97], [-3.99, 9.98, 16.97], [-2.0, 9.98, 18.38], [-3.99, 7.98, 18.38], [-3.99, 9.98, 19.79], [-2.0, 7.98, 19.79], [-5.99, 5.99, 7.09], [0.0, 0.0, 7.09], [0.0, 2.0, 8.5], [-5.99, 3.99, 8.5], [0.0, 0.0, 9.91], [-5.99, 5.99, 9.91], [-5.99, 3.99, 11.32], [0.0, 2.0, 11.32], [-5.99, 5.99, 12.73], [0.0, 0.0, 12.73], [0.0, 2.0, 14.15], [-5.99, 3.99, 14.15], [0.0, 0.0, 15.56], [-5.99, 5.99, 15.56], [-5.99, 3.99, 16.97], [0.0, 2.0, 16.97], [-5.99, 5.99, 18.38], [0.0, 0.0, 18.38], [0.0, 2.0, 19.79], [-5.99, 3.99, 19.79], [2.0, 5.99, 7.09], [0.0, 3.99, 7.09], [0.0, 5.99, 8.5], [2.0, 3.99, 8.5], [0.0, 3.99, 9.91], [2.0, 5.99, 9.91], [2.0, 3.99, 11.32], [-0.0, 5.99, 11.32], [2.0, 5.99, 12.73], [0.0, 3.99, 12.73], [-0.0, 5.99, 14.15], [2.0, 3.99, 14.15], [0.0, 3.99, 15.56], [2.0, 5.99, 15.56], [2.0, 3.99, 16.97], [-0.0, 5.99, 16.97], [2.0, 5.99, 18.38], [0.0, 3.99, 18.38], [-0.0, 5.99, 19.79], [2.0, 3.99, 19.79], [-2.0, 2.0, 7.09], [0.0, 7.98, 7.09], [-3.99, 2.0, 8.5], [2.0, 7.98, 8.5], [0.0, 7.98, 9.91], [-2.0, 2.0, 9.91], [2.0, 7.98, 11.32], [-3.99, 2.0, 11.32], [-2.0, 2.0, 12.73], [0.0, 7.98, 12.73], [-3.99, 2.0, 14.15], [2.0, 7.98, 14.15], [0.0, 7.98, 15.56], [-2.0, 2.0, 15.56], [2.0, 7.98, 16.97], [-3.99, 2.0, 16.97], [-2.0, 2.0, 18.38], [0.0, 7.98, 18.38], [-3.99, 2.0, 19.79], [2.0, 7.98, 19.79], [-6.39, 3.22, 31.08], [2.59, 6.21, 31.31], [2.6, 6.21, 28.17], [-6.38, 3.22, 28.1], [-2.43, 11.17, 25.03], [2.55, 6.23, 25.09], [2.32, 6.23, 22.03], [-2.6, 11.01, 21.98], [-4.39, 7.21, 31.08], [0.6, 2.22, 31.31], [0.6, 2.22, 28.17], [-4.39, 7.21, 28.1], [-4.33, 7.26, 25.01], [0.65, 2.24, 25.15], [0.91, 2.25, 22.16], [-4.19, 7.42, 21.85], [-2.39, 1.22, 31.08], [-1.4, 8.21, 31.31], [-1.39, 8.21, 28.17], [-2.39, 1.23, 28.1], [-2.33, 1.28, 25.0], [-1.34, 8.22, 25.15], [-1.06, 8.23, 22.15], [-2.16, 1.51, 21.78], [-0.4, 5.22, 31.08], [-3.39, 4.22, 31.31], [-3.39, 4.22, 28.17], [-0.4, 5.22, 28.1], [-0.43, 5.2, 25.04], [-3.43, 4.23, 25.09], [-3.69, 4.24, 22.03], [-0.62, 5.08, 22.0]], "relaxed_positions_A": [[-2.0, 5.99, 7.09], [-3.99, 3.99, 7.09], [-3.99, 5.99, 8.5], [-2.0, 3.99, 8.5], [-3.99, 3.99, 9.91], [-2.0, 5.99, 9.91], [-2.0, 3.99, 11.32], [-3.99, 5.99, 11.32], [-2.0, 5.99, 12.73], [-3.99, 3.99, 12.73], [-3.99, 5.99, 14.15], [-2.0, 3.99, 14.15], [-3.99, 3.99, 15.55], [-1.99, 5.98, 15.56], [-1.99, 3.99, 16.97], [-3.99, 5.96, 16.95], [-1.99, 5.99, 18.43], [-3.94, 3.99, 18.42], [-4.02, 6.02, 19.72], [-1.82, 3.96, 19.76], [-2.0, 9.98, 7.09], [-3.99, 7.98, 7.09], [-3.99, 9.98, 8.5], [-2.0, 7.98, 8.5], [-3.99, 7.98, 9.91], [-2.0, 9.98, 9.91], [-2.0, 7.98, 11.32], [-3.99, 9.98, 11.32], [-2.0, 9.98, 12.73], [-3.99, 7.98, 12.73], [-3.99, 9.98, 14.15], [-2.0, 7.98, 14.15], [-3.99, 7.98, 15.54], [-1.99, 9.99, 15.54], [-2.01, 7.98, 16.95], [-3.97, 9.99, 16.96], [-1.93, 10.02, 18.32], [-4.07, 7.94, 18.25], [-3.81, 9.81, 19.78], [-2.23, 8.1, 19.75], [-5.99, 5.99, 7.09], [0.0, 0.0, 7.09], [0.0, 2.0, 8.5], [-5.99, 3.99, 8.5], [0.0, 0.0, 9.91], [-5.99, 5.99, 9.91], [-5.99, 3.99, 11.32], [0.0, 2.0, 11.32], [-5.99, 5.99, 12.73], [0.0, 0.0, 12.73], [0.0, 2.0, 14.15], [-5.99, 3.99, 14.15], [-0.0, 0.0, 15.57], [-5.99, 5.98, 15.55], [-5.98, 4.01, 16.97], [-0.02, 1.99, 16.97], [-6.02, 6.0, 18.42], [-0.01, -0.01, 18.42], [-0.09, 2.1, 19.73], [-5.94, 4.04, 19.71], [2.0, 5.99, 7.09], [0.0, 3.99, 7.09], [0.0, 5.99, 8.5], [2.0, 3.99, 8.5], [0.0, 3.99, 9.91], [2.0, 5.99, 9.91], [2.0, 3.99, 11.32], [0.0, 5.99, 11.32], [2.0, 5.99, 12.73], [0.0, 3.99, 12.73], [0.0, 5.99, 14.15], [2.0, 3.99, 14.15], [-0.01, 3.99, 15.55], [2.0, 6.0, 15.55], [1.99, 3.99, 16.91], [0.01, 6.01, 16.96], [2.07, 5.95, 18.38], [0.06, 4.03, 18.3], [0.11, 6.05, 19.71], [2.0, 4.01, 19.92], [-2.0, 2.0, 7.09], [0.0, 7.98, 7.09], [-3.99, 2.0, 8.5], [2.0, 7.98, 8.5], [0.0, 7.98, 9.91], [-2.0, 2.0, 9.91], [2.0, 7.98, 11.32], [-3.99, 2.0, 11.32], [-2.0, 2.0, 12.73], [0.0, 7.98, 12.73], [-3.99, 2.0, 14.15], [2.0, 7.98, 14.15], [0.0, 7.98, 15.55], [-1.99, 1.99, 15.56], [1.99, 7.97, 16.98], [-3.98, 2.01, 16.95], [-2.05, 1.98, 18.38], [-0.1, 8.03, 18.37], [-4.04, 1.99, 19.91], [1.87, 7.86, 19.7], [-6.0, 3.06, 30.91], [2.98, 6.05, 31.14], [2.98, 6.05, 28.0], [-6.0, 3.06, 27.93], [-2.02, 11.0, 24.88], [2.95, 6.08, 24.93], [2.6, 6.22, 21.89], [-2.1, 10.6, 21.7], [-4.01, 7.05, 30.91], [0.98, 2.06, 31.14], [0.99, 2.06, 28.0], [-4.0, 7.05, 27.93], [-3.98, 7.09, 24.89], [1.01, 2.04, 24.91], [1.42, 1.85, 21.86], [-3.9, 7.45, 21.74], [-2.01, 1.07, 30.91], [-1.01, 8.05, 31.14], [-1.01, 8.05, 28.0], [-2.01, 1.07, 27.93], [-1.99, 1.11, 24.87], [-0.97, 8.03, 24.91], [-0.63, 7.83, 21.85], [-1.92, 1.5, 21.56], [-0.02, 5.06, 30.91], [-3.01, 4.06, 31.14], [-3.0, 4.06, 28.0], [-0.01, 5.06, 27.93], [-0.03, 5.02, 24.89], [-3.04, 4.08, 24.89], [-3.42, 4.24, 21.82], [-0.11, 4.62, 21.71]], "largest_force_eV_per_A": 0.051}, "notes_on_the_results": {"warnings": ["YSb has few states at its Fermi level, which its faces, strain or doping can therefore move, and it's calculated without spin–orbit coupling."]}, "run_times": ["structure search with the learned potential PET-MAD and D3 (132 atoms): 126 s on 16 vCPUs (AMD EPYC).", "r²SCAN+rVV10 relaxation of a slab in our DFT code, 6 runs (32 to 132 atoms): 31 to 3,536 s each on 16 vCPUs (AMD EPYC, Intel Xeon).", "r²SCAN+rVV10 single point of a slab in our DFT code, 4 runs (100 to 132 atoms): 231 to 995 s each on 60 vCPUs (AMD EPYC, Intel Xeon).", "r²SCAN+rVV10 single point of a slab in our DFT code (32 atoms): 61 s on 16 vCPUs (AMD EPYC)."]}